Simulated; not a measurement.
{"formula": "VGe2", "space_group": "P6_222", "property": "relaxed structure and formation energy", "method": {"name": "r²SCAN", "program": "dft", "known_error": "On magnetic metals in our tests, it missed measured formation enthalpies by 0.08 eV per atom and volumes by 2% on average."}, "notes": ["A learned potential took the relaxation's first steps, and DFT finished it. No distortion of lower symmetry was looked for, except any that an order of spins or orbitals brings, so the crystal may be unstable against one.", "The hull is built from a list of measured and predicted phases of these elements, in the same method. Most of those were relaxed by a learned potential and then loosely by DFT, which in a few left the potential's cell as it was.", "In our tests the cohesive energies of 22 transition metals missed by 0.4 eV per atom on average, and a compound carries its elements' errors in proportion.", "The states at the Fermi level are averaged over about 0.1 eV.", "The formation energy is relative to bcc V and diamond Ge."], "caution": "Some of these results are doubtful; see the notes after them.", "values": {"formation_energy_eV_per_atom": -0.13, "energy_above_hull_meV_per_atom": 95, "cohesive_energy_eV_per_atom": 4.27, "band_gap_eV": 0.0, "states_at_fermi_level_per_eV_per_atom": 0.38, "unenhanced_sommerfeld_coefficient_mJ_per_K2_per_mol_of_atoms": 0.9, "density_g_per_cm3": 7.52, "volume_Å3_per_atom": 14.44, "magnetic_order": "ferromagnetic", "kind_of_order_is_decided_in_this_method": true, "net_moment_μB_per_formula_unit": 0.41, "dimensions_of_bonding": 3, "is_polar": false, "nearest_neighbours_Å": {"Ge–Ge": 2.59, "V–Ge": 2.59}, "neighbours": {"V": "10 Ge (4 at 2.59 and 6 at 2.76 Å) and 4 V at 3.24 Å", "Ge": "5 Ge (2 at 2.59, 1 at 2.75 and 2 at 2.76 Å) and 5 V (2 at 2.59 and 3 at 2.76 Å)"}, "lowest_mixture_of_other_formulas": [{"formula": "V5Ge3", "space_group": "I4/mcm", "share_of_atoms": 0.533, "formation_energy_eV_per_atom": -0.422, "structure_is_from": "the Materials Project"}, {"formula": "Ge", "share_of_atoms": 0.467}], "energy_above_that_mixture_meV_per_atom": 95}, "structure": {"cell": {"a": 4.775, "c": 6.582}, "sites": [["V", "3c", 0.5, 0, 0], ["Ge", "6i", 0.1662, 0.3324, 0]], "relaxed_in": "r²SCAN", "before_relaxation": {"source": "a calculated one from the Materials Project", "space_group": "P6_222", "cell": {"a": 4.774, "c": 6.584}, "sites": [["V", "3c", 0.5, 0, 0], ["Ge", "6i", 0.1661, 0.3322, 0]]}}, "notes_on_the_results": {"notes": ["Learned potentials relaxed some other structures of this formula and put them higher, and DFT didn't calculate them, so one may still be lower. The nearest is in space group Fddd, and is estimated to lie about 45 meV per atom higher.", "The relaxed crystal is itself among the listed phases, one from the Materials Project, and the Materials Project or the COD lists a sample in its space group.", "DFT often gives a metal weak moments that the real one lacks, so this one's may not be real."]}, "run_times": {"relaxation_and_ground_state": ["r²SCAN single point, 7 runs: from 16 s (9 atoms, 384 k-points, light settings) to 4.9 min (9 atoms, 384 k-points, spin-polarised, light settings) on 4 vCPUs, summing to 16 min.", "r²SCAN single point, 7 runs (18 atoms, spin-polarised): from 56 s (192 k-points, light settings) to 3.6 min (432 k-points) on 16 vCPUs, summing to 16 min.", "r²SCAN relaxation, 2 runs (spin-polarised): 63 s (9 atoms, 384 k-points, 5 steps) and 1.7 min (18 atoms, 144 k-points, 4 steps) on 16 vCPUs (AMD EPYC).", "r²SCAN single point with band energies (9 atoms, 864 k-points, bands at 152 k-points, spin-polarised): 52 s on 16 vCPUs (AMD EPYC).", "Together these used 6.2 vCPU-hours."]}}